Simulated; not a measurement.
{"title": "P (adatom) + Ge (top layer) → P (top layer) + Ge (adatom), on Ge(001)-2×1, with its path", "sort": "an adatom's exchange into the top layer", "process": "epitaxy on Ge from the vapour, or its doping, pretreatment or contamination", "equation": "P (adatom) + Ge (top layer) → P (top layer) + Ge (adatom)", "surface": "Ge(001)-2×1: rows of dimers, eight to a cell. It is clean. Before the step it holds one adatom, in the lowest place that was found outside the top layer. The displaced atom ends wherever the lowest path that was found leaves it, which needn't be its own lowest place.", "series": [{"series": "an adatom's exchange into the top layer, as the crystal changes (dopant: P; face: (001)-2×1; cover: none)", "what_changes": "the crystal", "here": "Ge"}, {"series": "an adatom's exchange into the top layer, as the dopant changes (crystal: Ge; face: (001)-2×1; cover: none)", "what_changes": "the dopant", "here": "P"}], "method": {"slab": "The slab has 7 atomic layers, and was built at the bulk's r²SCAN+rVV10 lattice constants. Its lowest two layers are held, as is the underside's ending of H. The top's reconstruction and cover were chosen, and weren't tested against others. For this record DFT relaxed all but the 64 held atoms of the slab's 145 (Ge₁₁₂PH₃₂), in a periodic cell of 16.00 by 16.00 Å at 90° (2.56 nm²) that is 25 Å high.", "dft": "Plane-wave PAW DFT in our DFT code, with a cutoff of 510 eV (around which the plane waves fade out), the single k-point (0.25, 0.25), Gaussian smearing of 0.02 eV and a dipole correction. Structures were converged on r²SCAN+rVV10's own forces, to 0.03 eV/Å unless a doubt says otherwise, by our optimiser, in which a learned potential only chooses the next point. Each energy is then a single point with a search for lower electronic states, magnetic ones included. The values in HSE06-D3(BJ), rev-vdW-DF2 and RPBE are such single points on r²SCAN+rVV10's structures, and not those methods' own minima or saddles. RPBE has no dispersion term, so can put a state that dispersion binds, as it does a large adsorbed molecule, far too high.", "search": "Paths were searched with the potential PET-MAD (PET-MAD-S 1.6, learned from r²SCAN without spin), with D3(BJ) added. It relaxed 32 chains of images to 8 given ends, and found 32 paths, repeats included. 5 of the lowest paths were then tried in DFT. The record gives one that runs downhill from the gas if there is one, and otherwise the lowest, preferring those without side reactions. Each saddle has a negative curvature in DFT, and was followed down on both sides. A lower path, or another reaction altogether, may exist.", "zero_point_terms": "They are harmonic, from the vibrations of 6 atoms at and around the reacting bonds, with all the others held. Each is for r²SCAN+rVV10's own states, and needn't suit a method whose value is between others. ", "warnings": "The optimiser's points go through the program's interface for dynamics, which can warn of a trajectory's energy whenever the search jumps to an unrelated structure. A real change of electronic state at a given structure shows against its single point, and is then listed as a doubt."}, "known_errors": ["This sort of step hasn't been checked against measurements. Where 17 of our saddles' energies from the gas were set against experiments, mostly for small molecules on silicon and metals, r²SCAN+rVV10 was off by 0.38 eV on average (70% of their mean size), and too low in 16. On the same structures the error was 0.30 eV (55%) in rev-vdW-DF2, 0.28 eV (51%) in RPBE.", "In 94 random steps of this kind, a second search with two to four times the tries found a path more than 0.1 eV lower, or one with no barrier, in 6, where barriers averaged 1.0 eV. Six slower ones hadn't ended, and neither search can find a mechanism that wasn't among its routes.", "On our structures, mostly of non-metals, VASP's single points repeated 133 of r²SCAN+rVV10's barriers to 0.008 eV on average (1% of their mean size), and 159 reaction energies to 0.012 eV (1%). A finer k-mesh moved such values by under 0.01 eV on average (under 1%), and by 0.17 eV at most.", "Energies are electronic ones, extrapolated to no smearing, with no zero-point, thermal or entropy terms and no spin–orbit coupling. They hold for this slab and coverage, and the slab's size wasn't varied for this case."], "reacting_bonds": {"site_and_mechanism": "the P adatom takes a top Ge atom's place, and pushes it out onto the surface"}, "outcome": "5 saddles were found on the path.", "values": [{"quantity": "barrier", "definition": "The energy of saddle 1 less that of the surface before the step. It's the path's largest rise from a minimum to a later saddle.", "eV": {"r²SCAN+rVV10": 0.66, "HSE06-D3(BJ)": 0.55, "rev-vdW-DF2": 0.47, "RPBE": 0.55}, "agreement": "The slab's 3 methods with dispersion span 0.19 eV, or 29% of r²SCAN+rVV10's value.", "zero_point_term_to_add_eV": {"r²SCAN+rVV10": -0.01}}, {"quantity": "reverse barrier", "definition": "The energy of saddle 1 less that of the path's end. It's the largest such rise on the way back from the path's end.", "eV": {"r²SCAN+rVV10": 0.79, "HSE06-D3(BJ)": 0.61, "rev-vdW-DF2": 0.72, "RPBE": 0.82}, "agreement": "The slab's 3 methods with dispersion span 0.18 eV, or 23% of r²SCAN+rVV10's value.", "zero_point_term_to_add_eV": {"r²SCAN+rVV10": -0.01}}, {"quantity": "reaction energy", "definition": "The energy of the path's end less that of the surface before the step. It's negative where the step releases energy. The product is the minimum in which this path ends, and may not be the lowest.", "eV": {"r²SCAN+rVV10": -0.13, "HSE06-D3(BJ)": -0.06, "rev-vdW-DF2": -0.25, "RPBE": -0.26}, "agreement": "The slab's 3 methods with dispersion agree on the sign, and span 0.19 eV, or 146% of r²SCAN+rVV10's value. RPBE, without dispersion, has the same sign as r²SCAN+rVV10.", "zero_point_term_to_add_eV": {"r²SCAN+rVV10": 0.0}}, {"quantity": "reaction energy to the lowest product found", "definition": "The same equation's energy, to the lowest product found, which DFT relaxed from a like state that this or another case had reached on the same face. This case's series take this value. In it Ge11 is bonded to Ge12, Ge16 and Ge28; P145 is bonded to Ge27, Ge23 and Ge12.", "eV": {"r²SCAN+rVV10": -0.26, "HSE06-D3(BJ)": -0.25, "rev-vdW-DF2": -0.33, "RPBE": -0.35}, "agreement": "The slab's 3 methods with dispersion agree on the sign, and span 0.08 eV, or 31% of r²SCAN+rVV10's value. RPBE, without dispersion, has the same sign as r²SCAN+rVV10."}], "rate_constants": {"about": "log₁₀ of rates in s⁻¹ over one saddle at one site, by harmonic transition-state theory. Each takes its method's energies, and r²SCAN+rVV10's quantum vibrations of the atoms that the zero-point terms cover, with those under 50 cm⁻¹ raised to that. The spread is that of the methods with dispersion. It isn't the whole error, since tunnelling, other paths, anharmonic motion and the other atoms' entropy are left out. None is given where a barrier is too low for the theory, or from a molecule that the method binds by under 3kT. They haven't been checked against measurements, and aren't rates of growth or etching.", "tables": [{"of": "From the surface before the step over saddle 1.", "rates": [{"celsius": 300, "log10_per_second": {"r²SCAN+rVV10": 7.0, "HSE06-D3(BJ)": 8.0, "rev-vdW-DF2": 8.7, "RPBE": 7.9}, "spread_in_decades": 1.7}, {"celsius": 400, "log10_per_second": {"r²SCAN+rVV10": 7.9, "HSE06-D3(BJ)": 8.7, "rev-vdW-DF2": 9.3, "RPBE": 8.7}, "spread_in_decades": 1.4}, {"celsius": 500, "log10_per_second": {"r²SCAN+rVV10": 8.5, "HSE06-D3(BJ)": 9.2, "rev-vdW-DF2": 9.7, "RPBE": 9.2}, "spread_in_decades": 1.2}]}, {"of": "Backwards from the path's end over saddle 1. ", "rates": [{"celsius": 300, "log10_per_second": {"r²SCAN+rVV10": 5.7, "HSE06-D3(BJ)": 7.3, "rev-vdW-DF2": 6.3, "RPBE": 5.5}, "spread_in_decades": 1.6}, {"celsius": 400, "log10_per_second": {"r²SCAN+rVV10": 6.8, "HSE06-D3(BJ)": 8.1, "rev-vdW-DF2": 7.3, "RPBE": 6.5}, "spread_in_decades": 1.3}, {"celsius": 500, "log10_per_second": {"r²SCAN+rVV10": 7.5, "HSE06-D3(BJ)": 8.7, "rev-vdW-DF2": 8.0, "RPBE": 7.3}, "spread_in_decades": 1.2}]}]}, "notes": ["Where two minima follow each other on the path, the saddle between them wasn't located. They can differ in conformation or in bonding.", "HSE06-D3(BJ)'s values are less sure, since the program warned of saddle 2 and saddle 4 (gap may close)."], "states": {"about": "All of these are r²SCAN+rVV10's, unless a key names another method. An atom's number is its place in the cell, and a bonded neighbour is any atom within about 1.3 times the sum of the covalent radii, which at a saddle can be a mere contact. Energies count from the surface before the step, with any arriving gas far away. An imaginary wavenumber is from DFT's curvature along a direction that the optimiser's model gave, so its size is a lower limit. Bader's charges are left out where their basins were doubtful, and on a slab with covalent bonds between like atoms, where their signs can mislead. Löwdin's are on another scale, and are too positive by the electrons that their orbitals miss, as their mean shows. Atoms' moments are Hirshfeld's. A slab's gap and edges are those of the whole thin slab at its k-points, surface states and underside included, so they aren't the material's own. Those points omit Γ, so they can overstate even the slab's gap, and serve only to compare states. The dipole is the whole cell's, and is positive where its positive end is on top.", "in_order": [{"state": "the surface before the step", "is": "a minimum", "energy_eV": 0.0, "bonded_neighbours_Å": {"Ge11": "P145 2.38, Ge12 2.54, Ge27 2.55, Ge23 2.56", "P145": "Ge7 2.34, Ge23 2.37, Ge11 2.38"}, "loewdin_charges_e": {"Ge11": 0.13, "P145": -0.05, "mean of all atoms": 0.03}, "moments_muB": {"cell": 1.0, "Ge8": 0.5}, "gap_eV": {"r²SCAN+rVV10": 0.56, "HSE06-D3(BJ)": 0.88}, "band_edges_from_the_vacuum_eV": {"r²SCAN+rVV10": {"highest_filled": -5.0, "lowest_empty": -4.44}, "HSE06-D3(BJ)": {"highest_filled": -5.08, "lowest_empty": -4.2}}, "dipole_e_Å": -0.17}, {"state": "the path's start", "is": "a minimum", "energy_eV": 0.0}, {"state": "saddle 1", "is": "a saddle", "energy_eV": 0.66, "imaginary_wavenumber_per_cm": 84, "bonded_neighbours_Å": {"Ge11": "P145 2.19, Ge12 2.47, Ge27 2.54", "P145": "Ge11 2.19, Ge23 2.35"}, "loewdin_charges_e": {"Ge11": 0.23, "P145": -0.07, "mean of all atoms": 0.03}, "moments_muB": {"cell": 1.0, "P145": 0.24, "Ge11": 0.18}, "gap_eV": {"r²SCAN+rVV10": 0.34, "HSE06-D3(BJ)": 0.62}, "dipole_e_Å": -0.13, "other_bonds_since_the_reactants": "Ge7–P145 and Ge11–Ge23 parted"}, {"state": "intermediate 1", "is": "a minimum", "energy_eV": 0.25, "other_bonds_since_the_reactants": "Ge11–Ge28 and Ge27–P145 formed, and Ge7–P145, Ge11–Ge23 and Ge11–Ge27 parted"}, {"state": "intermediate 2", "is": "a minimum", "energy_eV": 0.4, "other_bonds_since_the_reactants": "Ge11–Ge24, Ge11–Ge28 and Ge27–P145 formed, and Ge7–P145, Ge11–Ge23 and Ge11–Ge27 parted"}, {"state": "saddle 2", "is": "a saddle", "energy_eV": 0.47, "imaginary_wavenumber_per_cm": 113, "bonded_neighbours_Å": {"Ge11": "P145 2.24, Ge12 2.33, Ge24 2.83", "P145": "Ge11 2.24, Ge23 2.41, Ge27 2.44"}, "loewdin_charges_e": {"Ge11": 0.29, "P145": -0.08, "mean of all atoms": 0.03}, "moments_muB": {"cell": 1.0, "Ge16": 0.21, "Ge8": 0.17, "Ge11": 0.11}, "gap_eV": {"r²SCAN+rVV10": 0.19, "HSE06-D3(BJ)": 0.34}, "dipole_e_Å": -0.11, "other_bonds_since_the_reactants": "Ge11–Ge24 and Ge27–P145 formed, and Ge7–P145, Ge11–Ge23 and Ge11–Ge27 parted"}, {"state": "intermediate 3", "is": "a minimum", "energy_eV": 0.25, "other_bonds_since_the_reactants": "Ge27–P145 formed, and Ge7–P145, Ge11–Ge23 and Ge11–Ge27 parted"}, {"state": "saddle 3", "is": "a saddle", "energy_eV": 0.28, "imaginary_wavenumber_per_cm": 63, "bonded_neighbours_Å": {"Ge11": "P145 2.28, Ge12 2.53, Ge23 2.92", "P145": "Ge11 2.28, Ge27 2.39, Ge23 2.40"}, "loewdin_charges_e": {"Ge11": 0.19, "P145": -0.11, "mean of all atoms": 0.03}, "moments_muB": {"cell": 1.0, "Ge12": 0.32, "Ge11": 0.21}, "gap_eV": {"r²SCAN+rVV10": 0.39, "HSE06-D3(BJ)": 0.65}, "dipole_e_Å": -0.1, "other_bonds_since_the_reactants": "Ge27–P145 formed, and Ge7–P145 and Ge11–Ge27 parted"}, {"state": "intermediate 4", "is": "a minimum", "energy_eV": 0.25, "other_bonds_since_the_reactants": "Ge27–P145 formed, and Ge7–P145 and Ge11–Ge27 parted"}, {"state": "saddle 4", "is": "a saddle", "energy_eV": 0.4, "imaginary_wavenumber_per_cm": 118, "bonded_neighbours_Å": {"Ge11": "P145 2.35, Ge12 2.46", "P145": "Ge23 2.35, Ge11 2.35, Ge27 2.37"}, "loewdin_charges_e": {"Ge11": 0.15, "P145": -0.08, "mean of all atoms": 0.03}, "moments_muB": {"cell": 1.0, "Ge11": 0.18, "Ge8": 0.15, "P145": 0.15, "Ge16": 0.13}, "gap_eV": {"r²SCAN+rVV10": 0.18, "HSE06-D3(BJ)": 0.38}, "dipole_e_Å": -0.07, "other_bonds_since_the_reactants": "Ge27–P145 formed, and Ge7–P145, Ge11–Ge23 and Ge11–Ge27 parted"}, {"state": "intermediate 5", "is": "a minimum", "energy_eV": -0.02, "other_bonds_since_the_reactants": "Ge12–P145 and Ge27–P145 formed, and Ge7–P145, Ge11–Ge23 and Ge11–Ge27 parted"}, {"state": "intermediate 6", "is": "a minimum", "energy_eV": 0.18, "other_bonds_since_the_reactants": "Ge7–Ge11, Ge12–P145 and Ge27–P145 formed, and Ge7–P145, Ge11–Ge23 and Ge11–Ge27 parted"}, {"state": "saddle 5", "is": "a saddle", "energy_eV": 0.26, "imaginary_wavenumber_per_cm": 59, "bonded_neighbours_Å": {"Ge11": "P145 2.60, Ge12 2.60, Ge7 2.64, Ge8 2.74", "P145": "Ge23 2.36, Ge27 2.47, Ge12 2.51, Ge11 2.60"}, "loewdin_charges_e": {"Ge11": 0.26, "P145": -0.1, "mean of all atoms": 0.03}, "moments_muB": {"cell": 1.0, "Ge8": 0.36}, "gap_eV": {"r²SCAN+rVV10": 0.36, "HSE06-D3(BJ)": 0.6}, "dipole_e_Å": -0.08, "other_bonds_since_the_reactants": "Ge7–Ge11, Ge8–Ge11, Ge12–P145 and Ge27–P145 formed, and Ge7–P145, Ge11–Ge23 and Ge11–Ge27 parted"}, {"state": "the path's end", "is": "a minimum", "energy_eV": -0.13, "bonded_neighbours_Å": {"Ge11": "Ge8 2.40, Ge7 2.50, Ge12 2.85", "P145": "Ge23 2.35, Ge27 2.37, Ge12 2.43"}, "loewdin_charges_e": {"Ge11": 0.15, "P145": -0.13, "mean of all atoms": 0.03}, "moments_muB": {"cell": 1.0, "Ge12": 0.26, "Ge7": 0.11}, "gap_eV": {"r²SCAN+rVV10": 0.3, "HSE06-D3(BJ)": 0.52}, "dipole_e_Å": -0.12, "other_bonds_since_the_reactants": "Ge7–Ge11, Ge8–Ge11, Ge12–P145 and Ge27–P145 formed, and Ge7–P145, Ge11–Ge23, Ge11–Ge27 and Ge11–P145 parted"}]}, "structures": {"about": "Positions in Å of the reacting groups and the atoms that hold them, with the vacuum along +z. The slab is periodic in its plane, so two bonded atoms may be printed a cell apart. The minima and saddles are r²SCAN+rVV10's.", "the path's start": "Ge7 8.99 4.18 15.24; Ge8 11.47 4.03 15.28; Ge11 9.05 7.85 15.24; Ge12 11.53 7.98 15.78; Ge23 8.04 6.03 13.74; Ge24 12.00 6.14 14.14; Ge27 8.11 10.00 14.23; P145 7.80 6.02 16.10", "saddle 1": "Ge7 8.60 3.97 15.76; Ge8 10.98 3.99 14.93; Ge11 9.34 8.43 15.47; Ge12 11.77 8.08 15.77; Ge23 7.99 5.79 14.11; Ge24 11.89 6.12 14.14; Ge27 8.19 10.23 14.11; P145 7.32 7.59 15.48", "saddle 2": "Ge7 8.55 4.08 15.74; Ge8 10.95 3.99 14.97; Ge11 10.35 7.81 15.66; Ge12 12.67 8.07 15.68; Ge23 8.08 5.92 14.06; Ge24 11.91 6.06 14.07; Ge27 8.12 10.06 14.10; P145 8.14 7.96 15.35", "saddle 3": "Ge7 8.64 4.15 15.76; Ge8 11.02 3.98 14.91; Ge11 9.72 6.99 16.24; Ge12 11.99 7.97 15.73; Ge23 8.07 5.99 14.06; Ge24 11.95 6.07 14.08; Ge27 8.09 10.03 14.13; P145 7.87 8.00 15.36", "saddle 4": "Ge7 8.61 4.11 15.78; Ge8 10.98 4.02 14.95; Ge11 9.64 6.95 16.77; Ge12 11.40 8.00 15.41; Ge23 8.09 5.98 14.08; Ge24 11.97 6.06 14.04; Ge27 8.13 10.05 14.12; P145 8.13 7.99 15.29", "saddle 5": "Ge7 8.58 4.14 15.59; Ge8 11.25 4.15 15.35; Ge11 9.93 6.09 16.76; Ge12 11.22 7.94 15.46; Ge23 8.12 5.99 13.95; Ge24 11.92 6.06 13.97; Ge27 8.17 9.99 14.16; P145 8.72 7.85 15.27", "the path's end": "Ge7 8.60 4.24 15.51; Ge8 11.45 3.98 15.23; Ge11 10.37 5.35 16.88; Ge12 10.91 7.78 15.48; Ge23 8.07 6.14 14.00; Ge24 11.88 6.00 13.95; Ge27 8.12 10.00 14.10; P145 8.50 8.01 15.35"}, "run_times": ["relaxations with the learned potential PET-MAD and D3(BJ), 5 runs (145 atoms): 50 to 339 s each on 8 vCPUs (AMD EPYC).", "a run of our DFT code that needed more memory, 12 runs (145 atoms): 355 to 896 s each on 16 vCPUs (AMD EPYC, Intel Xeon).", "r²SCAN+rVV10 relaxation in our DFT code, with the learned potential PET-MAD choosing the steps, 4 runs (145 atoms): 336 to 539 s each on 32 vCPUs (AMD EPYC, Intel Xeon).", "r²SCAN+rVV10 single point in our DFT code, with a search for lower electronic states, 18 runs (145 atoms): 244 to 1,399 s each on 16 vCPUs (AMD EPYC, Intel Xeon).", "search for the step's paths with the learned potential PET-MAD and D3(BJ) (145 atoms): 5,329 s on 16 vCPUs (AMD EPYC).", "r²SCAN+rVV10 search for saddles and their ends in our DFT code, with the learned potential PET-MAD choosing the steps (145 atoms): 32,721 s on 32 vCPUs (AMD EPYC).", "r²SCAN+rVV10 relaxation in our DFT code, with the learned potential PET-MAD choosing the steps (145 atoms): 299 s on 16 vCPUs (AMD EPYC).", "rev-vdW-DF2 single point in our DFT code, with a search for lower electronic states, 2 runs (145 atoms): 243 to 358 s each on 16 vCPUs (AMD EPYC).", "RPBE single point in our DFT code, with a search for lower electronic states, 2 runs (145 atoms): 230 to 328 s each on 16 vCPUs (AMD EPYC).", "HSE06-D3(BJ) single point in our DFT code, with a search for lower electronic states (145 atoms): 79 s on one H100.", "HSE06-D3(BJ) single point in our DFT code, with a search for lower electronic states (145 atoms): 40 s on one H200.", "rev-vdW-DF2 single points on 6 structures in our DFT code, with a search for lower electronic states (145 atoms): 2,831 s on 16 vCPUs (AMD EPYC).", "RPBE single points on 6 structures in our DFT code, with a search for lower electronic states (145 atoms): 2,868 s on 16 vCPUs (Intel Xeon).", "HSE06-D3(BJ) single points on 6 structures in our DFT code, with a search for lower electronic states (145 atoms): 252 s on one H200.", "r²SCAN+rVV10 force constants by finite differences in our DFT code, 7 runs (145 atoms): 1,064 to 2,521 s each on 32 vCPUs (AMD EPYC, Intel Xeon)."]}